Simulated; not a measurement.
{"formula": "KBr2Cl", "space_group": "Cm", "property": "refractive index and optical absorption", "method": {"name": "r²SCAN+rVV10 by independent particles, moved to HSE06's gap, without excitons, local fields, phonons or spin–orbit coupling", "program": "dft", "known_error": "In our tests on 54 crystals with direct gaps over 1.2 eV, it missed the refractive index measured below the gap by 3% on average, while Abbe numbers were about a quarter too high, and absorption near the edge was often only half the measured."}, "notes": ["Local fields, which are strong in a molecule or a molecular ion, would lower the index most along its bonds, and can halve the birefringence.", "The onsets share the error of HSE06's gap. In our tests on 150 semiconductors to which it gave 1 to 4 eV, HSE06 missed the measured gap by 0.3 eV on average, and was up to about 1 eV too narrow in ionic ones.", "Coordinates of k are in the reciprocal axes of the conventional cell.", "The remaining notes are on the crystal's structure and ground state.", "The gap of a halide in r²SCAN+rVV10 is typically 25 to 35% too narrow, by our tests."], "caution": "Some of these results are doubtful; see the notes after them.", "structure": {"cell": {"a": 9.571, "b": 4.871, "c": 5.484, "beta": 82.35}, "sites": [["K", "2a", 0, 0, 0], ["Br", "2a", 0.3152, 0, 0.2882], ["Br", "2a", 0.5062, 0, 0.5555], ["Cl", "2a", 0.6908, 0, 0.8359]], "relaxed_in": "r²SCAN+rVV10", "starting_structure": "a calculated one from the Alexandria database"}, "values": {"refractive_index_at_long_wavelengths": 1.93, "electronic_permittivity": 3.94, "refractive_index_at_589_nm": 2.03, "refractive_index_at_589_nm_by_polarisation": {"at 45° from c": 1.61, "along b": 1.64, "at 37° from a": 2.84}, "birefringence_at_long_wavelengths": 0.996, "birefringence_at_589_nm": 1.231, "abbe_number": 12, "onset_of_direct_absorption_at_1_per_μm_eV": 3.49, "onset_above_band_gap_eV": 0.34, "onset_of_direct_absorption_at_10_per_μm_eV": 3.57, "direct_absorption_at_589_nm_per_μm": 0, "efficiency_of_an_ideal_solar_cell_0.5_μm_thick_by_direct_absorption_percent": 1.2}, "ground_state": {"method": "r²SCAN+rVV10", "program": "dft", "energy_above_hull_meV_per_atom": 49, "magnetic_order": "none"}, "notes_on_the_results": {"notes": ["Every transition is moved up by 0.89 eV, which makes the least direct gap 3.49 eV, as in HSE06. The band gap in HSE06 is 3.14 eV, and without phonons nothing is absorbed between the two.", "The transition across r²SCAN+rVV10's least direct gap, at a point near k = (0.56, 0.16, 0.22), is weak: its Kane energy 2|p|²/m is 0.32 eV, as a mean over polarisations. The first transition at that point whose mean Kane energy is 1 eV or more lies 0.63 eV higher. But absorption is strong just above that gap, so the transition across the least direct gap doesn't describe the edge.", "The polarisations' onsets lie close together: their spread, from where one reaches 1 per μm to where all do, is 0.06 eV.", "Up to 10 eV, the mean ε₂, smoothed by 0.1 eV, has peaks of 8.5 at 4.6 eV, 0.69 at 8.1 eV and 4.8 at 10.0 eV.", "The mean indices, the absorption, its onsets and the efficiency are from n and k averaged over the three principal polarisations, whose permittivities are the eigenvalues of the complex tensor. The electronic permittivity is the mean of those eigenvalues in the static limit, and so needn't be the mean index squared.", "Sunlight (AM1.5G) offers 1.2 mA/cm² above the band gap of 3.14 eV, of which a film 500 nm thick on a mirror, with no reflection at its front, absorbs 0.5 by direct transitions. With only the radiative loss of a perfect absorber with that gap, a film's efficiency would be 1.2%. With so indirect a gap a real film also absorbs with a phonon's help, as silicon does, and could be far more efficient.", "At photon energies where a polarisation has a negative ε₁ and an ε₂ under 0.05, it reflects light and hardly absorbs it, so its k counts as zero in the absorption, the onsets and the efficiency.", "Spin–orbit coupling, which is left out, narrows the least direct gap by 0.09 eV, and may move the onsets by as much.", "The remaining notes are on the crystal's structure and ground state.", "The crystal's relaxation moved far from the starting structure.", "The crystal lies 49 meV per atom above another structure of this formula, one from our own calculations in space group Pnma."]}, "run_times": {"this_property": ["HSE06 single point with band energies (4 atoms, 72 k-points, bands at 6 k-points): 12 s on 16 vCPUs (Intel Xeon).", "r²SCAN+rVV10 single point with independent-particle optics (4 atoms, 120 k-points, 60-point k-mesh for the optics, 38 bands, k·p interpolation between the k-points): 22 s on 4 vCPUs (Intel Xeon).", "r²SCAN+rVV10 single point with independent-particle optics (4 atoms, 120 k-points, 1 k-point for the optics, 10 empty bands): 20 s on 4 vCPUs (Intel Xeon).", "Together these used 6.0 vCPU-minutes."]}}